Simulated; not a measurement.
{"formula": "BeSe", "space_group": "P-3m1", "property": "orbital make-up of the electronic states", "method": {"name": "r²SCAN+rVV10, with Löwdin's projections of the states", "program": "our DFT code", "known_error": "In our tests on 61 crystals, our DFT code and VASP agreed within 0.05 eV on a centre and 1 point on a share nine times in ten, but another choice of orbitals often changes a share by 10 to 60% of itself, and typically moves a centre by 0.1 eV, or by 0.3 for an early metal's d and 0.7 for a metal's p."}, "notes": ["Our DFT code projects the states on free atoms' orbitals, made orthogonal by Löwdin's method, and our own script averages over energy, so counts and shares are approximate.", "A shell's centre is the mean energy of the middle 80% of its filled states, over all its element's atoms, and its marks are the means around their 10% and 90% points. Its count includes its share of the bonds, so a formally empty shell has one too.", "Energies are from the valence-band top, and states are counted down to −17 eV. A shell may have gaps between its marks, so its centre is a mean and needn't be a level. Weight in a distant band can pull a mark far out, and the centre too.", "The shares of the highest filled and the lowest empty state are means over any states that are degenerate with them. Those within 0.3 eV can differ, since a flatter band nearby can outweigh that state.", "These states are calculated without spin–orbit coupling, which would split Se 4p.", "The remaining notes are on the crystal's structure and ground state.", "The gap in r²SCAN+rVV10 is typically 20 to 30% too narrow, by our tests."], "caution": "Some of these results are doubtful; see the notes after them.", "structure": {"cell": {"a": 3.644, "c": 6.414}, "sites": [["Be", "2d", "1/3", "2/3", 0.124], ["Se", "2d", "1/3", "2/3", 0.7634]], "relaxed_in": "r²SCAN+rVV10", "starting_structure": "a calculated one from the Alexandria database"}, "values": {"filled_shells": {"Se 4p": {"electrons_per_atom": 4.3, "centre_eV": -2.63, "lower_mark_eV": -4.9, "upper_mark_eV": -0.8}}, "shares_within_0.3_eV_of_the_valence_band_top_percent": {"Se 4p": 93, "the rest": 7}, "shares_within_0.3_eV_of_the_conduction_band_bottom_percent": {"Se 4p": 6, "the rest": 94}, "shares_of_the_highest_filled_state_percent": {"Se 4p": 94, "the rest": 6}, "shares_of_the_lowest_empty_state_percent": {"Se 4p": 6, "the rest": 94}}, "ground_state": {"method": "r²SCAN+rVV10", "program": "our DFT code", "energy_above_hull_meV_per_atom": 110, "magnetic_order": "none"}, "notes_on_the_results": {"notes": ["The rest of the states lies in shells that aren't named, such as most elements' outer s, or in no orbital, as between the atoms. At the conduction-band bottom it is so large that the named shells are a poor description.", "The remaining notes are on the crystal's structure and ground state.", "The crystal's relaxation began in space group C2/m with 4 atoms in the primitive cell, and ended within 0.03 Å of the higher symmetry of space group P-3m1.", "The crystal lies 110 meV per atom above another structure of this formula, one from the Materials Project in space group F-43m."]}, "run_times": {"this_property": ["Our DFT code, r²SCAN+rVV10 single point with density of states (4 atoms, 256 k-points, 2,916-point k-mesh for the density of states): 6 s on 16 vCPUs (AMD EPYC)."]}}